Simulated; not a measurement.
{"formula": "TlPbDyCl6", "space_group": "P-31c", "property": "effective masses", "method": {"name": "r²SCAN+rVV10 without spin–orbit coupling or phonons, as the bare bands' conductivity masses, averaged over each edge's carriers at 300 K", "program": "Our DFT code and BoltzTraP2 26.3.1", "known_error": "Without spin–orbit coupling, masses in compounds of Tl, Pb, Bi, Po or At can be far off, and in our tests on two lead chalcogenides were about four times the measured ones or more."}, "notes": ["A carrier's mass is the harmonic mean over directions.", "The distance to the next band is the least at one k-point, among the states within 0.1 eV of the edge.", "Spin–orbit coupling on its heavy atoms can change the masses markedly.", "Real 4f levels, which are left out, can lie within the gap, and then take the place of a band edge.", "The remaining notes are on the crystal's structure and ground state.", "Dy is calculated as trivalent, with its 4f electrons held in the core, so their moment and levels are left out. Its PAW file is pslibrary's, regenerated with an added f projector that was set by agreement with VASP.", "The gap in r²SCAN+rVV10 is usually too narrow, but the 4f levels that are left out, above all Pr's and Tb's, can really lie inside a wide gap, and make the real one narrower still.", "With spin–orbit coupling a gap in r²SCAN+rVV10 is usually too narrow, so it needn't be nearer the real one than the gap without.", "The ground state's values with spin–orbit coupling are our DFT code's without it, plus the changes that VASP finds in r²SCAN, since our DFT code can't add it with our PAW files that hold 4f electrons in the core."], "caution": "The crystal's structure or ground state is in some doubt; see the notes after the results.", "structure": {"cell": {"a": 7.282, "c": 12.666}, "sites": [["Tl", "2b", 0, 0, 0], ["Pb", "2c", "1/3", "2/3", 0.25], ["Dy", "2d", "2/3", "1/3", 0.25], ["Cl", "12i", 0.0256, 0.3826, 0.6303]], "relaxed_in": "r²SCAN+rVV10", "starting_structure": "a calculated one from the Alexandria database"}, "values": {"electron_mass_mₑ": 1.8, "electron_masses_by_direction_mₑ": {"in the ab plane": 1.4, "along c": 3.6}, "electron_density_of_states_mass_mₑ": 1.6, "effective_density_of_conduction_states_at_300_K_per_cm3": 5.3e+19, "conduction_bottom_at": "Γ", "distance_to_the_next_conduction_band_eV": 0.0, "hole_mass_mₑ": 1.4, "hole_masses_by_direction_mₑ": {"in the ab plane": 1.1, "along c": 2.3}, "hole_density_of_states_mass_mₑ": 1.4, "effective_density_of_valence_states_at_300_K_per_cm3": 3.9e+19, "valence_top_at": "Γ", "distance_to_the_next_valence_band_eV": 0.0}, "ground_state": {"method": "r²SCAN+rVV10", "program": "our DFT code", "energy_above_hull_meV_per_atom": 57, "magnetic_order_without_4f_moments": "none"}, "notes_on_the_results": {"notes": ["The remaining notes are on the crystal's structure and ground state.", "The ground state's band edges weren't searched for again with spin–orbit coupling, so its gap with that may be too wide."]}, "run_times": {"this_property": ["Our DFT code, r²SCAN+rVV10 single point with band energies, 5 runs (18 atoms, 32 k-points): from 12 s (bands at 24 k-points) to 74 s (bands at 320 k-points) on 16 vCPUs (Intel Xeon), summing to 3.2 min.", "BoltzTraP2, band interpolation and Boltzmann transport (18 atoms, 9 bands, 127 irreducible k-points): 3 s on 4 vCPUs (AMD EPYC).", "Together these used 52 vCPU-minutes."]}}